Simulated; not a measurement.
{"material": "amorphous Ti₀.₉Al₀.₁O₁.₉₅ on Ga₂AsSb", "family": "amorphous insulators on silicon, germanium and other cubic channels", "design": {"channel": "Ga2AsSb", "host": "Ti", "guest": "Al", "share": 0.1, "nitrogen": 0}, "what": "one periodic stack of amorphous Ti₀.₉Al₀.₁O₁.₉₅ and Ga₂AsSb(001), with two interfaces", "formula": "Al6Ga48Ti49As20O119Sb20", "method": "A stack is periodic, with two abrupt interfaces on Ga₂AsSb(001), and has no native oxide, interlayer, hydrogen or fixed charge. Both of the channel's faces end in Ga. The insulator has just enough extra anions to take the electrons of the faces' cut bonds. The channel is an unstrained, ordered cell of eight atoms, and not a random alloy. The insulator was melted and quenched between the faces by the learned potential PET-MAD, with every mass set to 25 u, under restraints that keep the channel whole, its back bonds free of anions, the anions apart and the film unpolarised. Then r²SCAN relaxed it for up to about eight steps at one k-point, with the channel's inner planes held, and lined up the two sides by the potentials at their atoms. The insulator's edges are medians over 6 cells of the glass alone, which PET-MAD quenched and r²SCAN relaxed. They are from PBE0 with 1/ε∞ of exact exchange, in one snapshot of PET-MAD's zero-point and 300 K vibrations. The channel's edges are HSE06's at r²SCAN's lattice, with the valence edge raised as spin–orbit coupling raises r²SCAN's. The code is our DFT code, but for the channel's lattice and spin–orbit shift and the glass's ε∞, which are VASP's.", "check_against_measurements": {"summary": "This method failed its check, against internal photoemission from one group on 12 channels and photoemission from seven groups on silicon. Between channels, a change in the insulator's conduction edge over the channel's valence edge was 0.68 eV off (root mean square), where 0.5 was allowed and predicting no change gives 0.70. A change of insulator was 0.69 eV off for electrons, against 0.64, and 0.87 for holes, against 0.92. Without silica, both were about twice as far off as predicting no change. Against internal photoemission, the conduction edges of insulators other than silica lay 0.5 eV too low on silicon, on average, and 0.5 eV too high on germanium. Barriers for holes were 0.7 eV too high on average, and Al₂O₃'s and HfO₂'s on silicon 0.9 to 2.3 eV too high. Nine of the alloy channels weren't compared, SiGe among them. The channel's gap, which the barrier for electrons subtracts, is unchecked, as are the density, the permittivity and the bonds.", "properties": {}}, "caveats": ["The potential feels no long-range field, and it sets where the ions near the interface end up, and so the interface's dipole. Melting eight pairs again in r²SCAN moved their mean barriers by up to 0.7 eV, and the standard errors leave that out.", "A stack has a gap if r²SCAN gives it over 0.3 eV at its one k-point. The others are averaged in, and the mean is unsound if they are the majority.", "By our own rule, a cell is partly crystallised if its cations' strongest Bragg peak is over half a perfect crystal's. Glassy ones have 0.15 to 0.4 of it, and some lie between.", "The hybrid's gaps of these glasses can miss those of real films by about 2 eV either way. Silica's is 9.9 eV against a measured 8.9 (Afanas'ev and Stesmans, 2000)."], "this_stack": {"electron_barrier_ev": 1.093, "hole_barrier_ev": 3.251, "r2scan_gap_at_one_k_point_ev": 0.982}, "mean_of_all_stacks": {"electron_barrier_ev": 1.006, "hole_barrier_ev": 3.342, "percent_with_a_gap": 100.0}, "partly_crystallised": false, "strongest_bragg_peak_of_the_cations": 0.166, "mean_atom_of_the_channel_faces": {"bonds_to_insulator_anions": 2.125, "bonds_to_insulator_cations": 0.062, "bonds_along_the_face": 0.0, "share_with_under_four_bonds": 0.0}, "largest_force_left_ev_angstrom": 0.08, "quench_ps": 14.1, "structure_from_learned_potential": {"lattice_angstrom": [[11.814, 0.0, 0.0], [0.0, 11.814, 0.0], [0.0, 0.0, 32.752]], "sites_fractional": [["Ga", 0.0394, 0.0124, 0.4507], ["Ga", 0.221, 0.2565, 0.4484], ["Ga", 0.956, 0.4632, 0.4553], ["Ga", 0.2418, 0.7697, 0.4566], ["Ga", 0.4707, 0.9735, 0.4485], ["Ga", 0.7433, 0.2633, 0.4403], ["Ga", 0.5389, 0.4989, 0.4471], ["Ga", 0.6931, 0.7492, 0.4498], ["As", 0.0987, 0.371, 0.404], ["Sb", 0.372, 0.1362, 0.4067], ["As", 0.138, 0.8822, 0.4037], ["Sb", 0.361, 0.6107, 0.4149], ["As", 0.632, 0.3818, 0.3957], ["Sb", 0.8742, 0.1107, 0.4083], ["As", 0.6051, 0.8768, 0.402], ["Sb", 0.8711, 0.6393, 0.4134], ["Ga", 0.9988, 0.2396, 0.36], ["Ga", 0.2469, 0.0087, 0.3595], ["Ga", 0.011, 0.7503, 0.3635], ["Ga", 0.2311, 0.4961, 0.3634], ["Ga", 0.5103, 0.2498, 0.3592], ["Ga", 0.7365, 0.9965, 0.3607], ["Ga", 0.492, 0.735, 0.3628], ["Ga", 0.7534, 0.5166, 0.3601], ["As", 0.125, 0.125, 0.3156], ["Sb", 0.375, 0.375, 0.3156], ["As", 0.125, 0.625, 0.3156], ["Sb", 0.375, 0.875, 0.3156], ["As", 0.625, 0.125, 0.3156], ["Sb", 0.875, 0.375, 0.3156], ["As", 0.625, 0.625, 0.3156], ["Sb", 0.875, 0.875, 0.3156], ["Ga", 0.0087, 0.0, 0.2705], ["Ga", 0.2413, 0.25, 0.2705], ["Ga", 0.0087, 0.5, 0.2705], ["Ga", 0.2413, 0.75, 0.2705], ["Ga", 0.5087, 0.0, 0.2705], ["Ga", 0.7413, 0.25, 0.2705], ["Ga", 0.5087, 0.5, 0.2705], ["Ga", 0.7413, 0.75, 0.2705], ["As", 0.125, 0.375, 0.2254], ["Sb", 0.375, 0.125, 0.2254], ["As", 0.125, 0.875, 0.2254], ["Sb", 0.375, 0.625, 0.2254], ["As", 0.625, 0.375, 0.2254], ["Sb", 0.875, 0.125, 0.2254], ["As", 0.625, 0.875, 0.2254], ["Sb", 0.875, 0.625, 0.2254], ["Ga", 0.0087, 0.25, 0.1803], ["Ga", 0.2413, 0.0, 0.1803], ["Ga", 0.0087, 0.75, 0.1803], ["Ga", 0.2413, 0.5, 0.1803], ["Ga", 0.5087, 0.25, 0.1803], ["Ga", 0.7413, 0.0, 0.1803], ["Ga", 0.5087, 0.75, 0.1803], ["Ga", 0.7413, 0.5, 0.1803], ["As", 0.125, 0.125, 0.1353], ["Sb", 0.375, 0.375, 0.1353], ["As", 0.125, 0.625, 0.1353], ["Sb", 0.375, 0.875, 0.1353], ["As", 0.625, 0.125, 0.1353], ["Sb", 0.875, 0.375, 0.1353], ["As", 0.625, 0.625, 0.1353], ["Sb", 0.875, 0.875, 0.1353], ["Ga", 0.0107, 0.0036, 0.0898], ["Ga", 0.2394, 0.2515, 0.0885], ["Ga", 0.004, 0.5082, 0.0922], ["Ga", 0.2497, 0.7465, 0.0871], ["Ga", 0.5042, 0.0032, 0.0876], ["Ga", 0.7397, 0.2486, 0.0931], ["Ga", 0.4986, 0.5081, 0.0891], ["Ga", 0.7374, 0.7516, 0.0906], ["As", 0.1137, 0.3854, 0.0471], ["Sb", 0.3808, 0.1387, 0.0412], ["As", 0.1415, 0.8885, 0.0464], ["Sb", 0.3714, 0.6219, 0.0329], ["As", 0.6257, 0.3793, 0.0532], ["Sb", 0.8707, 0.1292, 0.0469], ["As", 0.6186, 0.8661, 0.043], ["Sb", 0.8853, 0.6435, 0.0482], ["Ga", 0.96, 0.2978, 0.0073], ["Ga", 0.2405, 0.0202, 0.9973], ["Ga", 0.0131, 0.7852, 0.0035], ["Ga", 0.1884, 0.5216, 0.9959], ["Ga", 0.5335, 0.2622, 0.002], ["Ga", 0.7622, 0.9744, 0.0067], ["Ga", 0.5501, 0.7141, 0.9904], ["Ga", 0.7498, 0.5002, 0.0145], ["O", 0.4551, 0.6579, 0.8409], ["O", 0.6798, 0.8225, 0.5767], ["O", 0.9539, 0.1784, 0.5151], ["O", 0.7383, 0.4678, 0.9233], ["O", 0.993, 0.4918, 0.9242], ["O", 0.6168, 0.8568, 0.8486], ["O", 0.8461, 0.6737, 0.9311], ["O", 0.7251, 0.0861, 0.8689], ["O", 0.971, 0.3506, 0.5774], ["O", 0.0225, 0.8137, 0.9435], ["Ti", 0.6227, 0.4335, 0.5486], ["O", 0.2211, 0.7985, 0.517], ["O", 0.9722, 0.2687, 0.9508], ["O", 0.0559, 0.509, 0.6288], ["O", 0.0106, 0.9486, 0.5046], ["O", 0.6667, 0.8502, 0.6512], ["O", 0.844, 0.3519, 0.4712], ["O", 0.6518, 0.3712, 0.8454], ["O", 0.2377, 0.8607, 0.6969], ["O", 0.6937, 0.5657, 0.5385], ["Ti", 0.5346, 0.3455, 0.9058], ["Ti", 0.2819, 0.0072, 0.8036], ["O", 0.1337, 0.124, 0.9812], ["Ti", 0.2914, 0.2412, 0.861], ["O", 0.3679, 0.8706, 0.4719], ["O", 0.3544, 0.6377, 0.5606], ["Al", 0.9081, 0.5479, 0.7543], ["Ti", 0.3801, 0.9784, 0.9038], ["O", 0.4684, 0.7639, 0.7442], ["Al", 0.7433, 0.2481, 0.86], ["O", 0.8276, 0.6889, 0.5965], ["Ti", 0.7049, 0.6173, 0.9252], ["Ti", 0.3194, 0.7918, 0.7406], ["Ti", 0.9123, 0.8099, 0.7779], ["O", 0.1378, 0.1286, 0.4711], ["Ti", 0.9905, 0.9807, 0.6216], ["Ti", 0.2742, 0.3498, 0.5302], ["O", 0.1765, 0.1627, 0.7162], ["O", 0.8372, 0.9475, 0.8044], ["O", 0.8458, 0.6832, 0.7585], ["Ti", 0.702, 0.3391, 0.6694], ["O", 0.5488, 0.4092, 0.4965], ["O", 0.4329, 0.8825, 0.6452], ["Ti", 0.7449, 0.9412, 0.8516], ["Ti", 0.0017, 0.6601, 0.9292], ["O", 0.4496, 0.449, 0.8107], ["Ti", 0.5316, 0.1104, 0.7533], ["O", 0.4886, 0.4836, 0.8851], ["O", 0.5628, 0.2548, 0.5539], ["Al", 0.3929, 0.4007, 0.6869], ["O", 0.2671, 0.065, 0.6393], ["O", 0.1455, 0.062, 0.7892], ["Ti", 0.1618, 0.4823, 0.8998], ["O", 0.7625, 0.0212, 0.5178], ["O", 0.0037, 0.8624, 0.7372], ["O", 0.3101, 0.2497, 0.8066], ["O", 0.7327, 0.4855, 0.6501], ["O", 0.0687, 0.6788, 0.6848], ["O", 0.6792, 0.808, 0.5031], ["O", 0.5758, 0.7321, 0.9335], ["Ti", 0.1384, 0.1075, 0.5301], ["O", 0.2262, 0.6847, 0.6263], ["Ti", 0.9025, 0.9188, 0.9337], ["Ti", 0.8951, 0.3221, 0.5278], ["O", 0.3103, 0.0499, 0.8579], ["O", 0.7834, 0.0395, 0.6921], ["O", 0.0862, 0.6369, 0.9793], ["O", 0.977, 0.4624, 0.5139], ["O", 0.8691, 0.3026, 0.6531], ["Ti", 0.8677, 0.1723, 0.6984], ["Ti", 0.0724, 0.1578, 0.9332], ["O", 0.1823, 0.465, 0.5604], ["O", 0.5592, 0.4773, 0.598], ["O", 0.982, 0.0392, 0.9184], ["Ti", 0.649, 0.1006, 0.9312], ["O", 0.6263, 0.6165, 0.458], ["O", 0.4965, 0.2575, 0.7508], ["O", 0.8882, 0.8863, 0.9927], ["O", 0.8308, 0.2189, 0.8154], ["O", 0.4831, 0.8677, 0.5608], ["O", 0.3392, 0.2767, 0.6678], ["O", 0.0462, 0.4656, 0.8458], ["Al", 0.8113, 0.095, 0.7864], ["O", 0.0563, 0.559, 0.7683], ["Ti", 0.8943, 0.0457, 0.5402], ["O", 0.39, 0.4147, 0.5606], ["Ti", 0.6009, 0.5522, 0.6557], ["O", 0.1629, 0.2046, 0.8924], ["O", 0.9607, 0.1059, 0.6512], ["Ti", 0.0342, 0.7735, 0.5129], ["Ti", 0.8033, 0.8212, 0.6192], ["O", 0.744, 0.2582, 0.7136], ["O", 0.6286, 0.5942, 0.787], ["O", 0.6669, 0.2483, 0.9095], ["O", 0.5145, 0.6663, 0.6224], ["O", 0.4292, 0.2486, 0.8853], ["O", 0.5131, 0.0074, 0.5027], ["Ti", 0.6234, 0.9416, 0.535], ["Ti", 0.0846, 0.605, 0.8249], ["O", 0.9909, 0.2752, 0.7162], ["O", 0.8468, 0.1589, 0.5829], ["O", 0.8462, 0.3976, 0.9884], ["O", 0.0793, 0.7149, 0.4677], ["Ti", 0.0628, 0.8252, 0.6883], ["O", 0.8869, 0.7273, 0.5158], ["O", 0.8711, 0.3244, 0.8776], ["O", 0.5453, 0.4188, 0.6802], ["Ti", 0.5327, 0.7522, 0.876], ["Ti", 0.1649, 0.5751, 0.6591], ["Ti", 0.6697, 0.9436, 0.6994], ["Ti", 0.0722, 0.1693, 0.758], ["Ti", 0.9402, 0.3519, 0.8222], ["O", 0.2947, 0.9731, 0.9483], ["O", 0.6251, 0.1469, 0.983], ["O", 0.2009, 0.4371, 0.9494], ["Ti", 0.8771, 0.3956, 0.9286], ["O", 0.7571, 0.9953, 0.9493], ["Ti", 0.2805, 0.9175, 0.6412], ["Ti", 0.5184, 0.2485, 0.5014], ["O", 0.6221, 0.1961, 0.4665], ["O", 0.2357, 0.57, 0.8085], ["O", 0.1427, 0.4613, 0.7012], ["O", 0.0933, 0.2761, 0.6405], ["O", 0.8799, 0.9259, 0.5839], ["O", 0.2735, 0.0342, 0.5319], ["Al", 0.4021, 0.3395, 0.7786], ["O", 0.6239, 0.6406, 0.6997], ["O", 0.2768, 0.865, 0.5847], ["O", 0.3675, 0.2398, 0.4985], ["Ti", 0.6845, 0.1847, 0.5828], ["Ti", 0.6151, 0.7067, 0.7488], ["O", 0.4064, 0.8371, 0.8882], ["Ti", 0.2093, 0.5243, 0.7513], ["O", 0.2239, 0.3885, 0.4813], ["O", 0.6663, 0.0833, 0.7773], ["O", 0.3369, 0.4234, 0.7384], ["O", 0.6301, 0.0441, 0.5798], ["O", 0.9081, 0.4887, 0.7056], ["O", 0.5194, 0.0329, 0.9173], ["Ti", 0.3501, 0.9058, 0.5298], ["O", 0.5484, 0.033, 0.7049], ["O", 0.4074, 0.041, 0.7757], ["Ti", 0.5903, 0.509, 0.8332], ["O", 0.2739, 0.5901, 0.8944], ["O", 0.2608, 0.6477, 0.7277], ["O", 0.1797, 0.2383, 0.5497], ["O", 0.004, 0.7412, 0.813], ["O", 0.2599, 0.3977, 0.8665], ["Ti", 0.9989, 0.3928, 0.6812], ["Ti", 0.2143, 0.1974, 0.6644], ["O", 0.2718, 0.8555, 0.787], ["Ti", 0.3586, 0.538, 0.853], ["O", 0.6916, 0.8444, 0.7415], ["O", 0.7501, 0.3387, 0.5507], ["O", 0.0556, 0.2836, 0.7942], ["O", 0.6555, 0.6263, 0.871], ["O", 0.4992, 0.3508, 0.9583], ["Ti", 0.2288, 0.7178, 0.572], ["Al", 0.9604, 0.2343, 0.6151], ["O", 0.9221, 0.106, 0.7495], ["O", 0.3387, 0.502, 0.6489], ["O", 0.8673, 0.4499, 0.7919], ["O", 0.654, 0.2377, 0.6324], ["O", 0.1133, 0.9015, 0.6383], ["Ti", 0.4054, 0.5291, 0.5966], ["O", 0.8367, 0.8699, 0.8861], ["O", 0.0499, 0.0598, 0.576], ["Ti", 0.0464, 0.4997, 0.5685], ["O", 0.0762, 0.6695, 0.5576], ["Ti", 0.7548, 0.7064, 0.5431], ["Ti", 0.5369, 0.816, 0.614], ["O", 0.6582, 0.5969, 0.9834], ["O", 0.9183, 0.86, 0.6569], ["O", 0.0791, 0.6487, 0.8821]]}, "structure_after_r2scan": {"lattice_angstrom": [[11.814, 0.0, 0.0], [0.0, 11.814, 0.0], [0.0, 0.0, 32.752]], "sites_fractional": [["Ga", 0.0453, 0.0105, 0.4497], ["Ga", 0.218, 0.2566, 0.4443], ["Ga", 0.9574, 0.466, 0.4556], ["Ga", 0.2517, 0.7696, 0.4548], ["Ga", 0.4793, 0.9746, 0.4476], ["Ga", 0.7507, 0.2611, 0.4413], ["Ga", 0.5405, 0.5, 0.4491], ["Ga", 0.6979, 0.7454, 0.4493], ["As", 0.0948, 0.3742, 0.4033], ["Sb", 0.3768, 0.1376, 0.4079], ["As", 0.1423, 0.8815, 0.403], ["Sb", 0.3646, 0.6085, 0.4149], ["As", 0.6343, 0.3805, 0.3981], ["Sb", 0.8776, 0.1082, 0.4088], ["As", 0.6093, 0.8748, 0.4018], ["Sb", 0.8733, 0.6387, 0.4135], ["Ga", 0.9974, 0.238, 0.3595], ["Ga", 0.2502, 0.0113, 0.3596], ["Ga", 0.0122, 0.7507, 0.3631], ["Ga", 0.2325, 0.4967, 0.3631], ["Ga", 0.5118, 0.2509, 0.3594], ["Ga", 0.7381, 0.9967, 0.3606], ["Ga", 0.4932, 0.7346, 0.3625], ["Ga", 0.7532, 0.5153, 0.3604], ["As", 0.125, 0.125, 0.3156], ["Sb", 0.375, 0.375, 0.3156], ["As", 0.125, 0.625, 0.3156], ["Sb", 0.375, 0.875, 0.3156], ["As", 0.625, 0.125, 0.3156], ["Sb", 0.875, 0.375, 0.3156], ["As", 0.625, 0.625, 0.3156], ["Sb", 0.875, 0.875, 0.3156], ["Ga", 0.0087, 0.0, 0.2705], ["Ga", 0.2413, 0.25, 0.2705], ["Ga", 0.0087, 0.5, 0.2705], ["Ga", 0.2413, 0.75, 0.2705], ["Ga", 0.5087, 0.0, 0.2705], ["Ga", 0.7413, 0.25, 0.2705], ["Ga", 0.5087, 0.5, 0.2705], ["Ga", 0.7413, 0.75, 0.2705], ["As", 0.125, 0.375, 0.2254], ["Sb", 0.375, 0.125, 0.2254], ["As", 0.125, 0.875, 0.2254], ["Sb", 0.375, 0.625, 0.2254], ["As", 0.625, 0.375, 0.2254], ["Sb", 0.875, 0.125, 0.2254], ["As", 0.625, 0.875, 0.2254], ["Sb", 0.875, 0.625, 0.2254], ["Ga", 0.0087, 0.25, 0.1803], ["Ga", 0.2413, 0.0, 0.1803], ["Ga", 0.0087, 0.75, 0.1803], ["Ga", 0.2413, 0.5, 0.1803], ["Ga", 0.5087, 0.25, 0.1803], ["Ga", 0.7413, 0.0, 0.1803], ["Ga", 0.5087, 0.75, 0.1803], ["Ga", 0.7413, 0.5, 0.1803], ["As", 0.125, 0.125, 0.1353], ["Sb", 0.375, 0.375, 0.1353], ["As", 0.125, 0.625, 0.1353], ["Sb", 0.375, 0.875, 0.1353], ["As", 0.625, 0.125, 0.1353], ["Sb", 0.875, 0.375, 0.1353], ["As", 0.625, 0.625, 0.1353], ["Sb", 0.875, 0.875, 0.1353], ["Ga", 0.0144, 0.9997, 0.0896], ["Ga", 0.2429, 0.2474, 0.0888], ["Ga", 0.0085, 0.5037, 0.0921], ["Ga", 0.253, 0.7434, 0.0868], ["Ga", 0.507, 0.0001, 0.0872], ["Ga", 0.7439, 0.2439, 0.0933], ["Ga", 0.5014, 0.5053, 0.0888], ["Ga", 0.7403, 0.7487, 0.0901], ["As", 0.1169, 0.378, 0.0469], ["Sb", 0.3821, 0.1332, 0.0404], ["As", 0.1425, 0.8807, 0.0455], ["Sb", 0.3769, 0.6182, 0.032], ["As", 0.6288, 0.3731, 0.0532], ["Sb", 0.8733, 0.1231, 0.0462], ["As", 0.6209, 0.8589, 0.0409], ["Sb", 0.8865, 0.6354, 0.0475], ["Ga", 0.965, 0.2891, 0.0068], ["Ga", 0.2477, 0.0061, 0.9969], ["Ga", 0.0146, 0.773, 0.0029], ["Ga", 0.198, 0.511, 0.9967], ["Ga", 0.5376, 0.2542, 0.0024], ["Ga", 0.7691, 0.9648, 0.0065], ["Ga", 0.5577, 0.703, 0.988], ["Ga", 0.755, 0.4892, 0.0136], ["O", 0.4693, 0.644, 0.839], ["O", 0.7003, 0.8235, 0.5769], ["O", 0.9635, 0.1744, 0.5137], ["O", 0.7427, 0.4502, 0.921], ["O", 0.0063, 0.4766, 0.9229], ["O", 0.6287, 0.8444, 0.845], ["O", 0.8567, 0.6525, 0.9308], ["O", 0.7364, 0.0722, 0.8655], ["O", 0.9907, 0.3439, 0.5758], ["O", 0.0273, 0.7998, 0.9426], ["Ti", 0.6416, 0.4354, 0.5503], ["O", 0.2376, 0.7954, 0.515], ["O", 0.9804, 0.2579, 0.9501], ["O", 0.0836, 0.4922, 0.6279], ["O", 0.0281, 0.9489, 0.5049], ["O", 0.6881, 0.847, 0.6516], ["O", 0.8516, 0.3512, 0.4717], ["O", 0.6703, 0.3577, 0.8431], ["O", 0.2607, 0.8492, 0.6943], ["O", 0.7168, 0.5642, 0.5389], ["Ti", 0.5561, 0.3375, 0.9064], ["Ti", 0.3035, 0.9962, 0.8035], ["O", 0.1408, 0.1086, 0.9793], ["Ti", 0.3109, 0.2259, 0.8623], ["O", 0.3775, 0.8695, 0.4703], ["O", 0.379, 0.6256, 0.5517], ["Al", 0.9288, 0.534, 0.7527], ["Ti", 0.3906, 0.9602, 0.9039], ["O", 0.4874, 0.7551, 0.7425], ["Al", 0.7591, 0.233, 0.8583], ["O", 0.846, 0.6853, 0.596], ["Ti", 0.7145, 0.6016, 0.9237], ["Ti", 0.3388, 0.7825, 0.7394], ["Ti", 0.9332, 0.7948, 0.777], ["O", 0.1478, 0.1242, 0.4697], ["Ti", 0.0124, 0.9738, 0.6205], ["Ti", 0.287, 0.34, 0.5302], ["O", 0.1971, 0.1492, 0.7142], ["O", 0.8575, 0.9333, 0.8035], ["O", 0.8666, 0.6692, 0.7575], ["Ti", 0.7244, 0.3334, 0.6694], ["O", 0.556, 0.4134, 0.501], ["O", 0.454, 0.8821, 0.6449], ["Ti", 0.7577, 0.9274, 0.8494], ["Ti", 0.0139, 0.6442, 0.929], ["O", 0.4674, 0.4342, 0.8111], ["Ti", 0.5524, 0.0992, 0.7524], ["O", 0.5092, 0.4739, 0.8845], ["O", 0.5798, 0.2616, 0.5583], ["Al", 0.4167, 0.3889, 0.689], ["O", 0.2866, 0.0578, 0.6362], ["O", 0.1688, 0.052, 0.7879], ["Ti", 0.18, 0.4673, 0.9004], ["O", 0.7778, 0.014, 0.5175], ["O", 0.0298, 0.8415, 0.7367], ["O", 0.3308, 0.234, 0.8077], ["O", 0.7471, 0.4775, 0.6456], ["O", 0.1048, 0.6704, 0.6783], ["O", 0.6917, 0.8057, 0.503], ["O", 0.5879, 0.7196, 0.9309], ["Ti", 0.152, 0.0996, 0.528], ["O", 0.2674, 0.6383, 0.6163], ["Ti", 0.9114, 0.9091, 0.9326], ["Ti", 0.9077, 0.3185, 0.5273], ["O", 0.327, 0.0388, 0.8581], ["O", 0.8043, 0.0324, 0.6936], ["O", 0.0939, 0.6234, 0.9788], ["O", 0.9815, 0.4635, 0.514], ["O", 0.8929, 0.295, 0.6518], ["Ti", 0.8913, 0.1654, 0.6975], ["Ti", 0.0813, 0.1471, 0.932], ["O", 0.1887, 0.469, 0.5504], ["O", 0.5655, 0.4791, 0.5963], ["O", 0.9923, 0.028, 0.9161], ["Ti", 0.6564, 0.0894, 0.9311], ["O", 0.6222, 0.6197, 0.4616], ["O", 0.5178, 0.2468, 0.7512], ["O", 0.8939, 0.8771, 0.9911], ["O", 0.8486, 0.2037, 0.8141], ["O", 0.5019, 0.8618, 0.5607], ["O", 0.3615, 0.2669, 0.6687], ["O", 0.0582, 0.4518, 0.8448], ["Al", 0.8341, 0.0794, 0.7848], ["O", 0.0756, 0.5469, 0.7675], ["Ti", 0.9089, 0.0421, 0.5395], ["O", 0.3767, 0.4034, 0.5725], ["Ti", 0.6148, 0.5419, 0.6536], ["O", 0.1797, 0.1932, 0.8933], ["O", 0.9797, 0.0974, 0.6506], ["Ti", 0.0501, 0.772, 0.5126], ["Ti", 0.8239, 0.8165, 0.6194], ["O", 0.7705, 0.254, 0.7135], ["O", 0.6452, 0.5828, 0.7854], ["O", 0.6836, 0.234, 0.908], ["O", 0.5331, 0.6672, 0.6231], ["O", 0.448, 0.2394, 0.8864], ["O", 0.5209, 0.9969, 0.503], ["Ti", 0.637, 0.9365, 0.5342], ["Ti", 0.1004, 0.5907, 0.8257], ["O", 0.0136, 0.2664, 0.7153], ["O", 0.863, 0.1533, 0.5828], ["O", 0.8538, 0.3901, 0.9867], ["O", 0.0918, 0.7114, 0.4675], ["Ti", 0.0867, 0.8143, 0.6861], ["O", 0.9019, 0.7298, 0.5153], ["O", 0.8858, 0.3111, 0.8762], ["O", 0.5689, 0.4075, 0.6809], ["Ti", 0.5469, 0.7399, 0.8736], ["Ti", 0.196, 0.555, 0.6576], ["Ti", 0.6907, 0.9366, 0.7006], ["Ti", 0.0943, 0.1587, 0.7568], ["Ti", 0.9561, 0.3379, 0.8208], ["O", 0.3066, 0.955, 0.9488], ["O", 0.626, 0.1384, 0.9816], ["O", 0.2138, 0.4239, 0.9503], ["Ti", 0.8872, 0.3839, 0.9273], ["O", 0.7674, 0.9899, 0.9488], ["Ti", 0.3024, 0.9104, 0.6389], ["Ti", 0.5347, 0.2522, 0.5059], ["O", 0.6365, 0.1943, 0.4714], ["O", 0.2509, 0.5548, 0.8094], ["O", 0.164, 0.4495, 0.7008], ["O", 0.1148, 0.2643, 0.6392], ["O", 0.9004, 0.9206, 0.5839], ["O", 0.2861, 0.0255, 0.5328], ["Al", 0.4204, 0.3244, 0.7794], ["O", 0.6439, 0.6291, 0.698], ["O", 0.2986, 0.8463, 0.5843], ["O", 0.3871, 0.2308, 0.5068], ["Ti", 0.7012, 0.1814, 0.5835], ["Ti", 0.6328, 0.6949, 0.7471], ["O", 0.4177, 0.8208, 0.8866], ["Ti", 0.2285, 0.5128, 0.7521], ["O", 0.2461, 0.376, 0.4794], ["O", 0.6895, 0.0666, 0.7737], ["O", 0.3553, 0.4094, 0.7399], ["O", 0.6435, 0.0438, 0.5784], ["O", 0.9286, 0.4798, 0.7032], ["O", 0.53, 0.0153, 0.9161], ["Ti", 0.3703, 0.9016, 0.5282], ["O", 0.5662, 0.0235, 0.704], ["O", 0.4305, 0.029, 0.7761], ["Ti", 0.6085, 0.4961, 0.8316], ["O", 0.2936, 0.5742, 0.8954], ["O", 0.2811, 0.6378, 0.7299], ["O", 0.186, 0.2337, 0.5473], ["O", 0.0204, 0.7275, 0.8135], ["O", 0.2761, 0.3835, 0.8665], ["Ti", 0.0213, 0.384, 0.6791], ["Ti", 0.237, 0.1882, 0.663], ["O", 0.2918, 0.8458, 0.786], ["Ti", 0.3774, 0.5232, 0.8535], ["O", 0.7112, 0.8309, 0.741], ["O", 0.7677, 0.3353, 0.5525], ["O", 0.0746, 0.2702, 0.7941], ["O", 0.6705, 0.6155, 0.8688], ["O", 0.517, 0.3458, 0.958], ["Ti", 0.2525, 0.7034, 0.565], ["Al", 0.9819, 0.2252, 0.613], ["O", 0.9466, 0.0946, 0.7488], ["O", 0.3645, 0.4966, 0.6555], ["O", 0.885, 0.4347, 0.7893], ["O", 0.6764, 0.2273, 0.6349], ["O", 0.1353, 0.8911, 0.6362], ["Ti", 0.407, 0.5323, 0.5971], ["O", 0.8415, 0.8555, 0.8865], ["O", 0.0646, 0.0605, 0.5757], ["Ti", 0.0581, 0.4969, 0.5663], ["O", 0.0924, 0.6698, 0.5569], ["Ti", 0.7714, 0.7074, 0.5427], ["Ti", 0.5584, 0.8137, 0.6141], ["O", 0.6648, 0.585, 0.9815], ["O", 0.9413, 0.8518, 0.6565], ["O", 0.0986, 0.6324, 0.8825]]}, "definitions": "The barrier for holes is the channel's valence edge less the insulator's, and that for electrons is the insulator's conduction edge less the channel's. By our own rule, the glass's valence edge passes over one filled level for every 20 anions, which in oxides usually puts it 0.2 to 0.7 eV under the highest, and with nitrogen can put it further. Its conduction edge passes over up to as many empty levels that are spread over fewer than ten atoms.", "run_times": ["r²SCAN and HSE06 on the channel's crystal in our DFT code (8 atoms): 91 s on 16 vCPUs (AMD EPYC).", "melt, quench and vibrations of the glass with PET-MAD, 6 runs (106 atoms): 2,330 to 3,290 s each on 4 vCPUs (AMD EPYC).", "r²SCAN relaxation of the glass in our DFT code, 6 runs (106 atoms): 191 to 702 s each on 16 vCPUs (AMD EPYC, Intel Xeon).", "levels of the glass in our DFT code, once with HSE06 and twice with dielectric-dependent PBE0, 6 runs (106 atoms): 245 to 395 s each on 16 vCPUs (AMD EPYC).", "melt and quench of the insulator on the channel with PET-MAD, 10 runs (262 atoms): 680 to 1,458 s each on 16 vCPUs (AMD EPYC, Intel Xeon).", "r²SCAN relaxation of the stack in our DFT code, 10 runs (262 atoms): 291 to 994 s each on 16 vCPUs (AMD EPYC, Intel Xeon)."]}